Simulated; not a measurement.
{"material": "amorphous Ti₄₇Si₃₁Nb₂₂ oxide", "nominal_atomic_percent": {"Nb": 7.07, "O": 67.85, "Si": 9.97, "Ti": 15.11}, "how_its_cells_were_made": "The learned potential PET-MAD-S 1.6 cooled 6 melts of about 100 atoms (starting temperature 3600 to 4000 K) at 79 to 87 K/ps, with its pressure corrected to DFT's, to 45% of their starting temperature, and then to 300 K in a few ps. VASP, in r²SCAN+rVV10 without spin, then relaxed each glass's atoms and volume at 0 K. Springs kept the hot anions from pairing. So fast a quench leaves more disorder than a real glass has, and the composition may really crystallise or unmix.", "cell": "Number 2 of 6. One cell's values scatter about the glass's.", "atoms_in_the_cell": {"Nb": 6, "O": 65, "Si": 10, "Ti": 15}, "structure": {"method": "A learned potential's quench, last relaxed in r²SCAN+rVV10 by our DFT code.", "cubic_cell_side_angstrom": 10.732, "positions_angstrom": {"Nb": [[5.26, 1.39, 9.09], [2.23, 2.78, 4.93], [6.96, 8.8, 9.11], [10.46, 9.43, 8.8], [5.03, 4.24, 5.26], [5.98, 1.22, 5.58]], "O": [[1.94, 1.53, 3.54], [9.69, 10.23, 10.39], [6.58, 3.08, 5.07], [1.18, 6.24, 2.73], [8.03, 1.18, 8.81], [2.09, 1.53, 6.41], [4.25, 2.39, 5.13], [5.87, 10.25, 9.12], [10.64, 1.9, 9.88], [5.82, 1.42, 0.21], [7.46, 7.32, 5.98], [4.96, 5.02, 3.64], [4.0, 10.68, 1.43], [5.89, 8.87, 2.48], [0.43, 8.47, 7.17], [3.56, 4.96, 1.18], [2.08, 2.8, 0.57], [9.73, 4.62, 2.89], [10.48, 10.63, 2.53], [7.24, 8.36, 0.12], [2.36, 3.96, 3.14], [4.84, 7.68, 5.67], [5.93, 7.64, 8.07], [10.01, 5.44, 8.84], [7.18, 3.88, 2.6], [5.15, 0.96, 7.13], [9.32, 2.91, 7.25], [5.85, 6.31, 1.49], [8.53, 3.35, 10.47], [8.51, 1.18, 1.39], [10.02, 7.9, 1.71], [3.33, 9.84, 3.84], [5.96, 4.08, 0.13], [4.61, 5.6, 9.28], [7.72, 1.03, 6.25], [0.38, 5.83, 6.63], [9.1, 1.92, 3.83], [0.54, 8.36, 10.08], [5.65, 3.2, 8.47], [5.97, 0.87, 2.86], [0.6, 3.46, 5.5], [4.37, 2.69, 1.97], [8.52, 5.07, 5.15], [0.84, 10.09, 4.99], [5.68, 5.42, 6.59], [1.77, 9.02, 2.09], [3.78, 7.92, 0.47], [5.93, 10.18, 4.87], [1.42, 0.12, 0.54], [3.59, 7.33, 3.27], [2.94, 9.58, 6.6], [9.91, 7.42, 5.01], [7.23, 5.37, 9.01], [8.46, 6.07, 0.9], [1.14, 3.88, 8.55], [3.07, 4.61, 5.4], [3.51, 1.41, 9.38], [1.31, 10.6, 8.65], [0.1, 4.98, 0.37], [8.09, 10.18, 3.33], [10.07, 0.3, 7.29], [1.94, 6.11, 9.72], [1.88, 7.31, 5.19], [7.9, 6.99, 3.41], [8.61, 8.89, 8.3]], "Si": [[0.71, 5.08, 9.58], [2.93, 3.51, 1.69], [5.86, 4.57, 9.32], [6.48, 10.1, 3.34], [9.06, 0.66, 2.81], [8.47, 6.68, 4.89], [5.01, 1.19, 1.58], [5.99, 7.03, 6.57], [8.85, 1.36, 7.39], [0.44, 7.31, 6.03]], "Ti": [[3.66, 8.9, 2.02], [7.22, 7.37, 1.75], [5.71, 4.5, 1.84], [8.51, 3.7, 3.84], [10.69, 4.13, 7.13], [2.56, 5.96, 3.76], [3.36, 8.59, 5.2], [1.42, 10.64, 6.73], [1.64, 1.34, 10.14], [8.66, 5.04, 10.11], [1.49, 10.49, 3.41], [3.52, 6.25, 10.56], [0.17, 9.28, 0.96], [8.99, 1.55, 10.4], [10.27, 6.0, 1.84]]}}, "density": {"method": "The volume that VASP's r²SCAN+rVV10 gave after the learned potential's quench.", "known_error": "It was 4% from the measured density (root mean square) in 45 oxide glasses and dense films.", "g_per_cm3": 3.49}, "thermal_conductivity": {"method": "Calculated by the harmonic theory of Allen and Feldman, in r²SCAN+rVV10 without spin, by our plane-wave PAW DFT code. That relaxed the cell's atoms again at its volume, to 0.003 eV/Å, and found its force constants by perturbation theory, at 500 eV and Γ. They were interpolated to 4×4×4 wavevectors, with the long-ranged forces of the Born charges. A mode's diffusivity sums its couplings to the others by the heat flux, and we gave that sum's delta function a Gaussian's standard deviation of 1.3 meV, which is four spacings of the lower half of the modes. The modes have Bose–Einstein statistics, and the structure is frozen at every temperature. Anharmonicity, the long free paths of sound waves, any electrons' heat and a film's interfaces are left out.", "known_error": "It usually reads low, and it failed its check on films. For about 55 bulk oxide glasses at room temperature, it gave a median 0.8 of the measured value, and 0.65 to 1.1 for eight in ten. About a quarter of those were measured as diffusivities, which we multiplied by our own heat capacities. For 19 oxide and nitride films the median was 0.8 too, but that range was 0.5 to 1.6, and it predicted the changes between one laboratory's films no better than assuming none. In–Zn and In–Ga–Zn oxides read 0.45 to 0.75, and no oxide of Hf or Zr could be checked. Other temperatures are nearly unchecked, and the cold values can be much lower still, as Si₃N₄'s was at 100 K.", "at_300_k_w_per_m_k": 0.922, "along_x_y_and_z_at_300_k_w_per_m_k": [0.913, 0.979, 0.872], "by_temperature_w_per_m_k": {"100 K": 0.455, "150 K": 0.631, "200 K": 0.757, "250 K": 0.85, "300 K": 0.922, "400 K": 1.02, "500 K": 1.08, "600 K": 1.12}}, "dielectric_response": {"method": "Perturbation theory in r²SCAN+rVV10 by our DFT code, on a shifted 2×2×2 mesh, with the ions' part from the harmonic modes at Γ. One soft mode can dominate that part in a cell.", "known_error": "These weren't themselves checked against measurements. In 356 oxide cells both constants were a median 2% above those of a method in VASP, whose static constant erred by about 25% against measured oxides. That one was 1.6 to 1.8 times too high for five of nine films with much La or Zr, and only 0.4 to 0.6 of the four highest measured constants, those of Nb₂O₅, SrTa₂O₆, LaLuO₃ and a bismuth borate.", "electronic_dielectric_constant": 3.98, "static_dielectric_constant": 16.1, "mean_born_charges_e": {"Nb": 5.72, "O": -2.25, "Si": 3.92, "Ti": 4.85}}, "run_times": ["r²SCAN+rVV10 relaxation, perturbation theory with a field and Allen–Feldman sums in our DFT code (96 atoms): 440 s on 16 vCPUs (AMD EPYC)."]}